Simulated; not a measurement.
{"formula": "BaAgS5", "space_group": "C2/c", "property": "band gap", "method": {"name": "HSE06, without phonons or spin–orbit coupling", "program": "dft", "known_error": "In our tests HSE06 closed several narrow gaps, of up to 0.3 eV, and an optical one of 0.75 eV. A zero can also be false where the real crystal has a lower symmetry."}, "notes": ["The calculation keeps the crystal's symmetry, so it could miss a gap that needs orbitals or charges to order, or atoms to pair.", "The remaining notes are on the crystal's structure and ground state.", "r²SCAN+rVV10 puts Cu's and Ag's filled d levels too high, so such a compound's gap is typically 0.6 to 1.1 eV too narrow, and can close."], "structure": {"cell": {"a": 8.508, "b": 7.474, "c": 11.29, "beta": 109.5}, "sites": [["Ag", "4c", 0.25, 0.25, 0], ["Ba", "4e", 0, 0.15, 0.25], ["S", "4e", 0, 0.674, 0.25], ["S", "8f", 0.1104, 0.4793, 0.6524], ["S", "8f", 0.1282, 0.022, 0.5378]], "relaxed_in": "r²SCAN+rVV10", "starting_structure": "a calculated one from the Alexandria database"}, "values": {"band_gap_eV": 0.0}, "ground_state": {"method": "r²SCAN+rVV10", "program": "dft", "energy_above_hull_meV_per_atom": 113, "band_gap_eV": 0.0, "magnetic_order": "none"}, "notes_on_the_results": {"notes": ["The valence and conduction bands overlap, by at least 0.16 eV."]}, "run_times": {"this_property": ["HSE06 single point with band energies (14 atoms, 48 k-points, bands at 7 k-points): 33 s on 16 vCPUs (AMD EPYC).", "HSE06 single point (14 atoms, 48 k-points): 28 s on 16 vCPUs (AMD EPYC).", "Together these used 16 vCPU-minutes."]}}